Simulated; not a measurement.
{"formula": "FeTa2S6", "space_group": "Cm", "property": "relaxed structure and formation energy", "method": {"name": "r²SCAN+rVV10", "program": "dft", "known_error": "On layered crystals in our tests, it missed measured formation enthalpies by 0.08 eV per atom and volumes by 1.9% on average. Its competing phases and elements may have used any of our builds. Put on one zero, their energies agreed within 0.13 meV per atom in nine of ten, but about one magnetic run in fifty ended in another state."}, "notes": ["A learned potential took the relaxation's first steps, and DFT finished it. No distortion of lower symmetry was looked for, except any that an order of spins or orbitals brings, so the crystal may be unstable against one.", "The values with spin–orbit coupling rest on a further run, with no atom moved. All the others leave it out.", "The hull is built from a list of measured and predicted phases of these elements, in the same method. Most of those were relaxed by a learned potential and then loosely by DFT, which in a few left the potential's cell as it was.", "In our tests the cohesive energies of 22 transition metals missed by 0.4 eV per atom on average, and a compound carries its elements' errors in proportion.", "A label such as S1 counts that element's sites, in the structure's order.", "The formation energy is relative to ferromagnetic bcc Fe, bcc Ta and orthorhombic S₈.", "Our list of phases has no other structure of this formula, so none was compared.", "The gap in r²SCAN+rVV10 is typically 20 to 30% too narrow, by our tests."], "values": {"formation_energy_eV_per_atom": -0.954, "energy_above_hull_meV_per_atom": 42, "cohesive_energy_eV_per_atom": 5.41, "band_gap_eV": 1.34, "gap_is_direct": false, "least_direct_gap_eV": 1.47, "density_g_per_cm3": 6.13, "volume_Å3_per_atom": 18.37, "magnetic_order": "none", "formation_energy_with_spin_orbit_eV_per_atom": -0.95, "band_gap_with_spin_orbit_eV": 1.25, "least_direct_gap_with_spin_orbit_eV": 1.39, "dimensions_of_bonding": 2, "is_polar": true, "nearest_neighbours_Å": {"Fe–S": 2.32, "Ta–S": 2.43}, "neighbours": {"Fe": "6 S at 2.32 Å and 6 Ta (2 at 3.22 and 4 at 3.23 Å) [FeS₆ trigonal prism]", "Ta": "6 S (4 at 2.43 and 2 at 2.44 Å), 3 Fe (1 at 3.22 and 2 at 3.23 Å) and 3 Ta at 3.23 Å [TaS₆ trigonal prism]", "S1": "1 Fe at 2.32 Å and 2 Ta at 2.44 Å", "S2": "1 Fe at 2.32 Å and 2 Ta at 2.43 Å", "S3": "1 Fe at 2.32 Å and 2 Ta at 2.43 and 2.44 Å", "S4": "1 Fe at 2.32 Å and 2 Ta at 2.43 Å"}, "lowest_mixture_of_other_formulas": [{"formula": "TaS2", "space_group": "P6_3/mmc", "share_of_atoms": 0.667, "formation_energy_eV_per_atom": -1.209, "structure_is_from": "the Materials Project"}, {"formula": "FeS2", "space_group": "Pnnm", "share_of_atoms": 0.333, "formation_energy_eV_per_atom": -0.57, "structure_is_from": "the Materials Project"}], "energy_above_that_mixture_meV_per_atom": 42}, "structure": {"cell": {"a": 5.59, "b": 9.678, "c": 6.384, "beta": 106.78}, "sites": [["Fe", "2a", 0, 0, 0], ["Ta", "4b", -0.0003, 0.3333, 0.0004], ["S", "2a", 0.6031, 0, 0.7535], ["S", "2a", 0.7646, 0, 0.2456], ["S", "4b", 0.0765, 0.1582, 0.754], ["S", "4b", 0.2392, 0.1582, 0.2468]], "relaxed_in": "r²SCAN+rVV10", "before_relaxation": {"source": "a calculated one, made by putting other elements into a structure from the Materials Project or the Crystallography Open Database and relaxing it with the learned potential PET-OMat", "space_group": "Cm", "cell": {"a": 5.599, "b": 9.666, "c": 7.017, "beta": 105.1}, "sites": [["Fe", "2a", 0, 0, 0], ["Ta", "4b", 0, 0.3331, 0.0004], ["S", "2a", 0.6117, 0, 0.7762], ["S", "2a", 0.7581, 0, 0.2245], ["S", "4b", 0.085, 0.1577, 0.7759], ["S", "4b", 0.231, 0.1576, 0.2248]]}}, "notes_on_the_results": {"notes": ["Through its 6 S, Fe shares edges with 6 Ta. Through its 6 S, Ta shares edges with 3 Fe and 3 Ta.", "The strongest bonds, judged by their lengths, form layers, and the shortest contact between those is S–S at 3.56 Å.", "The FeS₂ in the mixture lies 7 meV per atom below its usual form, which is in space group Pa-3 (COD 7700358).", "No lower state came from starting with parallel or opposed spins.", "The band gap is indirect, from Γ to a point near k = (0.56, 0, −0.21). The least direct gap lies at Γ. Here k is in the reciprocal axes of the conventional cell."]}, "run_times": {"relaxation_and_ground_state": ["r²SCAN+rVV10 single point, 3 runs (9 atoms): from 5 s (36 k-points) to 15 s (48 k-points, spin-polarised) on 4 vCPUs, summing to 27 s.", "r²SCAN+rVV10 single point, 10 runs (spin-polarised, light settings): from 7 s (9 atoms, 180 k-points) to 38 s (18 atoms, 96 k-points) on 16 vCPUs (AMD EPYC), summing to 3.5 min.", "r²SCAN+rVV10 relaxation, 2 runs (9 atoms): 21 s (48 k-points, 8 steps) and 27 s (63 k-points, 3 steps) on 4 vCPUs (Intel Xeon).", "r²SCAN+rVV10 relaxation, 4 runs: from 10 s (9 atoms, 240 k-points, 2 steps) to 55 s (18 atoms, 60 k-points, spin-polarised, 8 steps) on 16 vCPUs (AMD EPYC), summing to 1.9 min.", "r²SCAN+rVV10 relaxation (18 atoms, 60 k-points, spin-polarised, 8 steps): 6 s on one H100 GPU.", "r²SCAN+rVV10 single point with band energies (9 atoms, 63 k-points, bands at 136 k-points): 36 s on 4 vCPUs (Intel Xeon Platinum 8488C).", "r²SCAN+rVV10 single point with band energies (9 atoms, 63 k-points, bands at 54 k-points): 3 s on one H100 GPU.", "r²SCAN+rVV10 single point with band energies (9 atoms, 63 k-points, bands at 10 k-points): 6 s on 16 vCPUs (AMD EPYC).", "r²SCAN+rVV10+SOC single point with band energies (9 atoms, 36 k-points, bands at 11 k-points): 78 s on 4 vCPUs (AMD EPYC 7571).", "Together these used 1.7 vCPU-hours and 9 s of an H100."]}}